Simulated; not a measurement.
{"formula": "Ac2IrBr", "space_group": "R-3m", "property": "Bader charges", "method": {"name": "r²SCAN+rVV10, with Bader's analysis of the density", "program": "our DFT code", "known_error": "In our tests on over 100 crystals, our DFT code's and VASP's mean charges of an element differed by 0.01 e in the median, and by about 0.3 e at most, in perchlorates, where our DFT code's match a calculation with all the electrons."}, "notes": ["A Bader charge is not an oxidation state: in a salt it's usually smaller, and in an alloy it also counts how the atoms share the space.", "Our own script averages the atoms' charges, and gives any maximum of the density on a bond between two like atoms of a non-metal or metalloid to those atoms.", "Electrons between the atoms, as in an electride, count as an atom's unless the density has a maximum there.", "The values leave out spin–orbit coupling."], "values": {"mean_charges_e": {"Ac": 1.58, "Ir": -2.27, "Br": -0.88}, "mean_basin_volumes_Å3": {"Ac": 28.5, "Ir": 35.5, "Br": 38.9}}, "structure": {"cell": {"a": 4.321, "c": 24.405}, "sites": [["Ac", "6c", 0, 0, 0.2679], ["Ir", "3a", 0, 0, 0], ["Br", "3b", 0, 0, 0.5]], "relaxed_in": "r²SCAN+rVV10", "starting_structure": "a calculated one from the Alexandria database"}, "ground_state": {"method": "r²SCAN+rVV10", "program": "our DFT code", "energy_above_hull_meV_per_atom": 0, "magnetic_order": "none"}, "run_times": {"this_property": ["Our DFT code, r²SCAN+rVV10 single point with Bader charges (4 atoms, 2,025 k-points): 64 s on 4 vCPUs (Intel Xeon)."]}}